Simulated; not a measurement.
{"formula": "RbSr2PuO5", "space_group": "Immm", "property": "magnetic ground state among collinear orders", "method": {"name": "r²SCAN+U (U = 1 eV on Pu)", "program": "dft", "known_error": "Our tests don't give its error for the magnetic order of a compound of Np or Pu, and it can choose the wrong order, or give one to a crystal that really has none."}, "notes": ["The moments are spins alone, and a site's is that within a sphere whose radius is about 0.4 of its atom's shortest bond.", "A label such as O2 counts that element's sites, in the structure's order.", "The values with spin–orbit coupling rest on a further run, with no atom moved and the spins started along c. All the others leave it out. A small change in an actinide's spin doesn't show that the coupling matters little.", "The moments on plutonium are the spins alone, without the orbital moment, which opposes the spin and is usually as large or larger. The real moments on plutonium, and their order, may be quite different, or they may vanish.", "With spin–orbit coupling a gap in r²SCAN+U is usually too narrow, so it needn't be nearer the real one than the gap without."], "caution": "Some of these results are doubtful; see the notes after them.", "structure": {"cell": {"a": 4.316, "b": 6.341, "c": 11.726}, "sites": [["Rb", "2a", 0, 0, 0], ["Sr", "4j", 0.5, 0, 0.2771], ["Pu", "2c", 0.5, 0.5, 0], ["O", "2d", 0.5, 0, 0.5], ["O", "8l", 0, 0.2206, 0.3634]], "relaxed_in": "r²SCAN+U (U = 1 eV on Pu)", "starting_structure": "a calculated one from the Alexandria database"}, "values": {"magnetic_order": "antiferromagnetic", "kind_of_order_is_decided_in_this_method": true, "net_moment_μB_per_formula_unit": 0.0, "site_moments_μB": {"Pu": [2.77, -2.77], "O2": [0.05, -0.05]}, "with_spin_orbit": {"sizes_of_spin_moments_μB": {"Pu": 2.57}}, "without_it_on_the_same_k_points": {"sizes_of_spin_moments_μB": {"Pu": 2.77}}, "list_of_orders": [{"order": "the ground state's order (spins opposed in all of the Pu–Pu pairs at 4.32 Å, all at 6.34 Å and half at 6.98 Å)", "energy_meV_per_magnetic_atom": -12.1}, {"order": "spins opposed in all of the Pu–Pu pairs at 4.32 Å, none at 6.34 Å and half at 6.98 Å", "energy_meV_per_magnetic_atom": -12.0}, {"order": "spins opposed in none of the Pu–Pu pairs at 4.32 Å, none at 6.34 Å and all at 6.98 Å", "energy_meV_per_magnetic_atom": -0.5}, {"order": "spins opposed in none of the Pu–Pu pairs at 4.32 Å, all at 6.34 Å and none at 6.98 Å", "energy_meV_per_magnetic_atom": -0.3}, {"order": "parallel spins", "energy_meV_per_magnetic_atom": 0}]}, "ground_state": {"method": "r²SCAN+U", "program": "dft", "energy_above_hull_meV_per_atom": 17}, "notes_on_the_results": {"notes": ["By their coarse meshes of k-points, the list's energies can be several meV off.", "Spins are opposed in all of the Pu–Pu pairs at 4.32 Å. The spins form alternating (110) layers, 3.6 Å apart. The pairs that O bridges at over 140° are Pu–O–Pu at 4.32 Å (180°), all opposed.", "This is the lowest state found from seven collinear starts. The list's distances and energies, per Pu, are from rougher runs with fewer k-points, on the structure relaxed from parallel spins. With the two compared states relaxed and with the full k-points, this state lies 12.0 meV per Pu below parallel spins. The list leaves out further states, from −0.1 up.", "An order of the f orbitals strains the crystal by up to 0.4% and shifts atoms by up to 0.04 Å, which is averaged out in the structure that is given.", "The electrons with a U may settle in several states, and this is the lowest that a search found in this cell. The orbitals with a U have less symmetry than the starting structure, and the atoms were free to follow. A run that starts from free atoms' orbitals, with high parallel spins, ends instead in another insulating state. That lies 14 meV per atom above the lowest state that a search of the orbitals finds, with both on a starting guess that a learned potential had relaxed and DFT hadn't."]}}